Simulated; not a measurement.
{"formula": "HgZn(AsO4)(OH)", "space_group": "Pnma", "property": "electric field gradients and quadrupole couplings", "method": {"name": "r²SCAN", "program": "dft", "known_error": "These runs use's own PAW data, which differ from the ground state's."}, "notes": ["The gradients are for atoms at rest. Vzz is the tensor's principal value of largest size. A coupling is the size of eQVzz/h, for the isotope's tabulated quadrupole moment Q (Stone, IAEA, INDC(NDS)-0833, 2021). A site's number counts its element's sites in the structure's order.", "Spin–orbit coupling is left out, which can move the gradients at and beside Hg. In our tests it moved some heavy elements' by next to nothing, and Bi's in Bi₂Se₃ by over half.", "We haven't compared a gradient at Hg with measurement, so the known error doesn't cover it.", "Our tests had no ²H. Where water or a CH₃, NH₃ or NH₄ group turns, a measured coupling is an average, and can be far smaller.", "The remaining notes are on the crystal's structure and ground state.", "The gap of an oxide of Zn, Cd, In or tetravalent Sn in r²SCAN is often half the real one."], "caution": "Some of these results are doubtful; see the notes after them.", "values": {"sites": {"Hg": {"Vzz_1e21_V_per_m2": -45.2, "asymmetry": 0.09, "Vzz_axis": "towards a neighbouring O", "isotope": "201Hg", "quadrupole_coupling_size_MHz": 423, "highest_NQR_line_MHz": 212}, "Zn": {"Vzz_1e21_V_per_m2": 3.43, "asymmetry": 0.91, "isotope": "67Zn", "quadrupole_coupling_size_MHz": 10.1, "highest_NQR_line_MHz": 2.72}, "H": {"Vzz_1e21_V_per_m2": 3.67, "asymmetry": 0.03, "isotope": "2H", "quadrupole_coupling_size_MHz": 0.253, "highest_NQR_line_MHz": 0.192}, "As": {"Vzz_1e21_V_per_m2": 4.4, "asymmetry": 0.36, "isotope": "75As", "quadrupole_coupling_size_MHz": 33.1, "highest_NQR_line_MHz": 16.9}, "O1": {"Vzz_1e21_V_per_m2": 9.33, "asymmetry": 0.74, "isotope": "17O", "quadrupole_coupling_size_MHz": 5.78, "highest_NQR_line_MHz": 1.6}, "O2": {"Vzz_1e21_V_per_m2": 12.6, "asymmetry": 0.27, "isotope": "17O", "quadrupole_coupling_size_MHz": 7.8, "highest_NQR_line_MHz": 2.31}, "O3": {"Vzz_1e21_V_per_m2": -12.1, "asymmetry": 0.96, "isotope": "17O", "quadrupole_coupling_size_MHz": 7.47, "highest_NQR_line_MHz": 1.99}, "O4": {"Vzz_1e21_V_per_m2": 13.2, "asymmetry": 0.13, "isotope": "17O", "quadrupole_coupling_size_MHz": 8.17, "highest_NQR_line_MHz": 2.44}}}, "structure": {"cell": {"a": 7.713, "b": 6.267, "c": 8.679}, "sites": [["Hg", "4c", 0.1075, 0.25, 0.3302], ["Zn", "4a", 0, 0, 0], ["H", "4c", 0.2583, 0.25, 0.0519], ["As", "4c", 0.15, 0.25, 0.6858], ["O", "4c", 0.1386, 0.25, 0.0874], ["O", "4c", 0.3351, 0.25, 0.5788], ["O", "4c", 0.4888, 0.25, 0.9517], ["O", "8d", 0.136, 0.024, 0.7913]], "relaxed_in": "r²SCAN", "starting_structure": "a measured one from the Crystallography Open Database"}, "ground_state": {"method": "r²SCAN", "program": "dft", "energy_above_hull_meV_per_atom": 0, "magnetic_order": "none"}, "notes_on_the_results": {"notes": ["Among the atoms of Hg, Vzz lies along 2 different directions.", "Where the asymmetry is near 1, Vzz's sign and axis say little."]}, "run_times": {"this_property": ["r²SCAN single point with electric field gradients (36 atoms, 96 k-points): 38 s on 4 vCPUs (Intel Xeon)."]}}